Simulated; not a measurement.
{"formula": "Sr3Pd20Si6", "space_group": "Fm-3m", "property": "optical response and colour of a metal", "method": {"name": "r²SCAN", "program": "dft", "known_error": "In our tests on 21 metals, its reflectance near 633 nm missed the measured one by 4 percentage points in the median, but by 19 to 28 in copper, TiN and AuAl₂, and in an earlier test by 38 in VN."}, "notes": ["The spectrum is that of independent particles, without local fields or spin–orbit coupling. The free electrons' damping isn't calculated, but taken as 0.1 eV. The transitions between bands are smeared by 0.1 eV, and their lifetimes, which would smooth peaks and dips, are left out.", "A reflectance is a flat surface's at normal incidence, and the colour is that of its mirror reflection in daylight. They and ε are means over polarisations. The film is free-standing and has that mean ε, and the sunlight is AM1.5G. The sphere is far smaller than the wavelength, and a value for a range is a mean over photon energy.", "The lowest plasmon is taken as the first energy at which ε₁ rises through zero with an ε₂ under 2, or under 5 if that zero is sharp. The strongest peak of energy loss can lie far higher. Over 8 eV ε₁ often grazes zero, so the plasmon can be many eV wide, and another zero could have counted. Its energy hasn't been tested against measurement."], "values": {"unscreened_plasma_energy_of_free_electrons_eV": 3.11, "lowest_plasmon_eV": 23.13, "interband_onset_eV": null, "reflectance_percent": {"450 nm": 45, "550 nm": 48, "633 nm": 59, "650 nm": 60}, "permittivity_at_633_nm": {"ε1": -6.3, "ε2": 16}, "interband_ε2": {"0.5 eV": 31, "0.75 eV": 31, "1 eV": 31, "1.25 eV": 31, "1.5 eV": 25, "2 eV": 15, "3 eV": 11, "5 eV": 5.3}, "plasmonic_quality_−ε1/ε2_at_633_nm": 0.39, "colour_CIELAB": {"L*": 76, "a*": 6, "b*": 6, "C*": 8}, "sunlight_absorbed_by_an_opaque_piece_percent": 44, "daylight_through_a_10_nm_film_percent": 34, "absorption_of_a_small_sphere_in_water_um2_per_um3": {"400 to 700 nm": 20, "700 to 1350 nm": 5.3}, "mean_interband_ε2_from_800_to_2500_nm": 30}, "structure": {"cell": {"a": 12.349}, "sites": [["Sr", "4a", 0, 0, 0], ["Sr", "8c", 0.25, 0.25, 0.25], ["Pd", "32f", 0.387, 0.387, 0.387], ["Pd", "48h", 0, 0.1735, 0.1735], ["Si", "24e", 0.2678, 0, 0]], "relaxed_in": "r²SCAN", "starting_structure": "a calculated one from the Alexandria database"}, "ground_state": {"method": "r²SCAN", "program": "dft", "energy_above_hull_meV_per_atom": 0, "magnetic_order": "none"}, "notes_on_the_results": {"notes": ["The mean ε₁ first rises through zero at 0.75 eV, but with an ε₂ of 33 that is too damped to count as a plasmon. The lowest zero that is sharp, or has little loss, is the plasmon at 23.13 eV.", "Up to 8 eV, the mean ε₂ of the transitions between bands has a local peak of 5.3 at 7.1 eV. It is already over 1 at 0.3 eV, the lowest energy that is looked at, so no onset is given. A clear window, in which it stays under 1 just above the plasmon, is looked for only where the plasmon lies under 5 eV.", "The absorption of a small sphere of it in water has no strong, clear peak between 0.5 and 5 eV, but rises to 76 μm² per μm³ by 5 eV. The sphere's plasmon needs ε₁ near −3.5 and a small ε₂."]}, "run_times": {"this_property": ["r²SCAN single point with independent-particle optics (29 atoms, 5×5×5 k-mesh, 464 bands, k·p interpolation between the k-points): 5.9 min on 4 vCPUs (Intel Xeon)."]}}